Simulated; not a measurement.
{"formula": "CsAuAs", "space_group": "Cmce", "property": "relaxed structure and formation energy", "method": {"name": "r²SCAN+rVV10", "program": "dft"}, "notes": ["A learned potential took the relaxation's first steps, and DFT finished it. No distortion of lower symmetry was looked for, except any that an order of spins or orbitals brings, so the crystal may be unstable against one.", "The values with spin–orbit coupling rest on a further run, with no atom moved. All the others leave it out.", "The hull is built from a list of measured and predicted phases of these elements, in the same method. Most of those were relaxed by a learned potential and then loosely by DFT, which in a few left the potential's cell as it was.", "In our tests the cohesive energies of 22 transition metals missed by 0.4 eV per atom on average, and a compound carries its elements' errors in proportion.", "The formation energy is relative to bcc Cs, fcc Au and grey As."], "caution": "Some of these results are doubtful; see the notes after them.", "structure": {"cell": {"a": 6.895, "b": 12.876, "c": 8.639}, "sites": [["Cs", "8f", 0, 0.1405, 0.1199], ["Au", "8e", 0.25, 0.4081, 0.25], ["As", "8f", 0, 0.0921, 0.5436]], "relaxed_in": "r²SCAN+rVV10", "before_relaxation": {"source": "a guess, made by putting other elements into another crystal's structure, and relaxing or resizing it with learned potentials", "space_group": "Cmce", "cell": {"a": 7.25, "b": 13.216, "c": 8.475}, "sites": [["Cs", "8f", 0, 0.1413, 0.1156], ["Au", "8e", 0.25, 0.4115, 0.25], ["As", "8f", 0, 0.0881, 0.5507]]}}, "values": {"formation_energy_eV_per_atom": -0.577, "energy_above_hull_meV_per_atom": 0, "cohesive_energy_eV_per_atom": 3.13, "band_gap_eV": 0.78, "gap_is_direct": false, "least_direct_gap_eV": 1.23, "density_g_per_cm3": 7.01, "volume_Å3_per_atom": 31.96, "magnetic_order": "none", "formation_energy_with_spin_orbit_eV_per_atom": -0.568, "band_gap_with_spin_orbit_eV": 0.78, "least_direct_gap_with_spin_orbit_eV": 1.22, "dimensions_of_bonding": 3, "is_polar": false, "nearest_neighbours_Å": {"Au–As": 2.48, "Cs–As": 3.51}, "neighbours": {"Cs": "4 As (1 at 3.51, 1 at 3.71 and 2 at 3.78 Å) and 4 Au (2 at 3.63 and 2 at 3.68 Å) [1 more As at 4.17 Å]", "Au": "2 As at 2.48 Å (180° apart)", "As": "2 Au at 2.48 Å, 1 As at 2.49 Å and 4 Cs (1 at 3.51, 1 at 3.71 and 2 at 3.78 Å)"}, "shortest_distances_of_other_pairs_Å": {"Au–Au": 3.45}, "lowest_mixture_of_other_formulas": [{"formula": "Cs3Au3As2", "space_group": "R-3m", "share_of_atoms": 0.593, "formation_energy_eV_per_atom": -0.592, "structure_is_from": "OQMD"}, {"formula": "CsAu2As", "space_group": "Pnma", "share_of_atoms": 0.222, "formation_energy_eV_per_atom": -0.405, "structure_is_from": "our own calculations"}, {"formula": "Cs3As7", "space_group": "Pbca", "share_of_atoms": 0.185, "formation_energy_eV_per_atom": -0.496, "structure_is_from": "the Materials Project"}], "energy_above_that_mixture_meV_per_atom": -44}, "notes_on_the_results": {"notes": ["Learned potentials relaxed some other structures of this formula and put them higher, and DFT didn't calculate them, so one may still be lower.", "The relaxed crystal is itself among the listed phases, one built by analogy with a form of CsAuP.", "No moments survive from a start with parallel spins.", "The band gap is indirect, from the zone-boundary point k = (0.5, 0.5, 0.5) to a point near k = (0, 0.88, 0). The least direct gap lies at the zone-boundary point k = (0, 1, 0). Here k is in the reciprocal axes of the conventional cell.", "At its size, the gap in r²SCAN+rVV10 is typically 20 to 40% too narrow, by our tests, and can be under half the real one."], "on_the_method": {"known_error": "On compounds with a large volume per atom in our tests, it missed measured formation enthalpies by 0.06 eV per atom and volumes by 1.7% on average. Its competing phases and elements may have used any of our builds. Put on one zero, their energies agreed within 0.13 meV per atom in nine of ten, but about one magnetic run in fifty ended in another state."}}, "run_times": {"relaxation_and_ground_state": ["The learned potential PET-MAD, first guess at the structure, which DFT may not use (12 atoms): 13 s on 4 vCPUs (AMD EPYC).", "r²SCAN+rVV10 single point, 3 runs (12 atoms): from 10 s (36 k-points) to 37 s (120 k-points) on 4 vCPUs (Intel Xeon), summing to 70 s.", "r²SCAN+rVV10 single point (12 atoms, 192 k-points): 10 s on 16 vCPUs (Intel Xeon).", "r²SCAN+rVV10 relaxation (12 atoms, 48 k-points, 8 steps): 26 s on 16 vCPUs (Intel Xeon).", "r²SCAN+rVV10 single point with band energies, 2 runs (12 atoms, 72 k-points): 9 s (bands at 20 k-points) and 14 s (bands at 76 k-points) on 16 vCPUs (Intel Xeon).", "r²SCAN+rVV10 single point with band energies (12 atoms, 72 k-points, bands at 8 k-points): 22 s on 4 vCPUs (Intel Xeon).", "r²SCAN+rVV10+SOC single point with band energies (12 atoms, 36 k-points, bands at 13 k-points): 22 s on 16 vCPUs (Intel Xeon).", "Together these used 29 vCPU-minutes."]}}